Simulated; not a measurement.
{"material": "I4₁/amd Zr₉S₂(101) on Pbcn W₂C(010)", "family": "joints between two conductors", "design": {"substrate": "W2C", "film": "Zr9S2", "fit": 1}, "method": "One abrupt interface between two stoichiometric slabs in vacuum, at 0 K, with the film strained to the substrate. Indices are on the axes of each space group's standard setting. Each crystal was relaxed beforehand in r²SCAN+rVV10 in VASP. The learned potential PET-MAD ranked its faces and endings, and with D3 chose the arrangement, and but for magnetic metals and some other magnets set the film's thinning and inner displacements and each slab's far face, which DFT holds as they are. r²SCAN+rVV10 in our DFT code (PAW, 480 eV, dipole correction) relaxed up to 6 Å on each side of the interface, and the same atoms of each slab alone, for up to three pairs of endings. The values are those of the pair with the highest work of separation less the cost of its two cuts, which is the potential's less what the bare slabs gain in DFT.", "check_against_measurements": {"summary": "The works were compared with published values for 30 pairs. The 6 pairs of solid elements, whose values rest on estimated surface energies, were 0.27 J/m² off (root mean square), but the 24 of a metal on a carbide, nitride or boride, mostly measured as liquid drops and then raised by 28% (the median by which the solid metals' calculated surface energies exceed their liquids' measured surface tensions), were 1.3 J/m² too high on average, and their differences hardly beat predicting none (1.15 against 1.26 J/m²). The work functions of 41 faces, nearly all of elements, were 0.31 eV off, and 0.11 eV too low on average. Works between other compounds, and the distance, are unchecked. About a fifth of the library was added after this comparison: most of its magnets, ordered alloys and semimetals, every crystal of over 24 atoms, and those with Pr, Nd or a noble gas.", "properties": {"work of separation": {"bar": "missed, with an error in a change of 1.18 J/m², against a bar of 0.45 and 1.44 for predicting no change", "least_change_taken_as_resolved": "1.45 J/m²"}, "contact potential": {"bar": "missed, with an error in a change of 0.41 eV, against a bar of 0.30 and 0.82 for predicting no change", "least_change_taken_as_resolved": "0.45 eV"}}}, "warnings": ["Only those faces of Zr₉S₂ that have small cells were tried, so it may have one of lower energy.", "Nothing tests how far the two crystals would react in time, or whether this interface could be grown. Other faces, endings or oxygen contents can give very different values."], "caution": "Some of these results are doubtful; see the notes after them.", "substrate": {"formula": "W2C", "space_group": "Pbcn", "lattice_lengths_A": [4.705, 6.063, 5.194], "face": "(010)", "cells_in_the_ending": 1, "outer_planes_before_relaxing": "W₂C, W₂C at 1.6 Å", "on_the_relaxed_bare_face": "each element's outermost atom lies at a depth of 0.0 Å for C and 0.3 Å for W", "bare_work_function_eV": 4.75}, "film": {"formula": "Zr9S2", "space_group": "I4_1/amd", "lattice_lengths_A": [9.785, 9.785, 19.189], "face": "(101)", "cells_in_the_ending": 1, "outer_planes_before_relaxing": "Zr₄, Zr at 0.6 Å, Zr₂S₂ at 1.4 Å, Zr₃ at 1.7 Å (the cut goes through a plane of Zr₅, and leaves it partly filled, with Zr₄)", "on_the_relaxed_bare_face": "each element's outermost atom lies at a depth of 0.0 Å for Zr and 1.4 Å for S", "note": "The lattice lengths are the unstrained crystal's, and the bare levels the strained film's.", "bare_work_function_eV": 3.57}, "fit": "1 cell of Zr₉S₂(101) on 4 of W₂C(010), with [010] along [100], in 97.7 Å² and 184 atoms; the film is strained by −3.5% and −3.8% in the plane and +3.4% along its normal", "values": {"work_of_separation_J_per_m2": 5.07, "shortest_distance_across_A": 2.2, "contact_potential_eV": -1.18}, "standard_errors": {"work_of_separation_J_per_m2": 0.1, "contact_potential_eV": 0.16, "shortest_distance_across_A": 0.01}, "definitions": {"work_of_separation_J_per_m2": "The energy to part the interface into two relaxed slabs, with the film still strained.", "shortest_distance_across_A": "The shortest distance between an atom of the substrate and one of the film.", "contact_potential_eV": "The film's work function less the substrate's, on the bare faces that join.", "standard_errors": "Rough allowances for tied endings, a field in a slab, charge in r²SCAN's bands or a semimetal's gap on the k-mesh. They aren't statistical, and leave out the method's own error."}, "search": ["the learned potential PET-MAD, with D3's dispersion, relaxed 48 placings of 6 pairs of endings, and has a work of separation of 5.33 J/m² for this one", "W₂C ends, before relaxing and in one cell of its face, in W₂C, W₂C at 1.6 Å", "Zr₉S₂ ends, before relaxing and in one cell of its face, in Zr₄, Zr at 0.6 Å, Zr₂S₂ at 1.4 Å, Zr₃ at 1.7 Å (the cut goes through a plane of Zr₅, and leaves it partly filled, with Zr₄)"], "other_endings": ["in the same DFT with W₂C ending in W₂C, W₂C at 1.5 Å, which ranks 0.20 J/m² behind: contact potential −0.86 eV and work of separation 4.87 J/m², with a bare work function of 4.43 eV for W₂C and Zr–C nearest across (its joined cell's furthest atom, of Zr, moved 1.34 Å; less sure, for a rearranged joined cell)", "in the same DFT with Zr₉S₂ ending in Zr₂, Zr₃S₂ at 0.7 Å, Zr₂ at 1.5 Å, Zr₃S₂ at 2.3 Å (the cut goes through a plane of Zr₅, and leaves it partly filled, with Zr₂), which ranks 0.30 J/m² behind: contact potential −1.27 eV and work of separation 4.87 J/m², with a bare work function of 3.48 eV for Zr₉S₂ and Zr–C nearest across (its joined cell's furthest atom, of Zr, moved 2.21 Å; less sure, for a rearranged joined cell)", "another pair of endings ties with the first, in this ranking or in the potential's alone, so its values could have come first"], "bonding": "shortest distance across 2.20 Å (Zr–C, the film's atom first); contacts within 1.17 times their covalent radii and 0.7 Å of both atoms' shortest: Zr–C 7.2 per nm² at 2.20–2.61 Å, Zr–W 12.3 per nm² at 2.71–3.13 Å, S–W 2.0 per nm² at 2.92–3.11 Å", "structure": {"cell_A": [[-9.41, 0.0, 0.0], [-4.705, -10.388, 0.0], [0.0, 0.0, 43.2]], "symbols": "C W W W W C C W W W W C C W W W W C C W W W W C C W W W W C C W W W W C C W W W W C C W W W W C C W W W W C C W W W W C C W W W W C C W W W W C C W W W W C C W W W W C C W W W W C C W W W W C Zr S S Zr Zr Zr Zr Zr Zr Zr Zr S S Zr Zr Zr Zr Zr Zr Zr Zr S S Zr Zr Zr Zr Zr Zr Zr Zr Zr Zr Zr Zr S S Zr Zr Zr Zr Zr Zr Zr Zr S S Zr Zr Zr Zr Zr Zr Zr Zr S S Zr Zr Zr Zr Zr Zr Zr Zr S S Zr Zr Zr Zr Zr Zr Zr Zr Zr Zr Zr Zr S S Zr Zr Zr Zr Zr Zr Zr", "substrate_atoms": 96, "positions_from_the_learned_potential_A": [[-7.06, -1.3, 6.97], [-8.04, -3.0, 7.26], [-6.07, -4.8, 7.25], [-8.22, -0.42, 8.6], [-5.9, -2.18, 8.6], [-9.41, -3.9, 8.6], [-9.41, -1.3, 10.11], [-5.91, -4.77, 10.12], [-8.21, -3.03, 10.12], [-5.84, -2.17, 11.64], [-8.27, -0.42, 11.64], [-7.06, -3.9, 11.66], [-7.06, -1.29, 13.1], [-8.26, -3.03, 13.12], [-5.85, -4.79, 13.15], [-8.18, -0.39, 14.63], [-5.91, -2.19, 14.61], [-9.4, -3.93, 14.65], [-9.35, -1.26, 16.05], [-5.9, -4.77, 16.19], [-8.2, -3.03, 16.09], [-5.95, -2.17, 17.52], [-8.22, -0.44, 17.63], [-7.16, -3.86, 17.71], [-2.36, -1.3, 6.97], [-3.34, -3.0, 7.26], [-10.77, -4.8, 7.25], [-3.51, -0.42, 8.6], [-1.19, -2.18, 8.6], [-4.71, -3.9, 8.6], [-4.7, -1.3, 10.11], [-10.61, -4.77, 10.12], [-3.5, -3.03, 10.12], [-1.14, -2.17, 11.64], [-3.57, -0.42, 11.64], [-2.35, -3.9, 11.66], [-2.36, -1.29, 13.1], [-3.56, -3.03, 13.14], [-10.55, -4.79, 13.15], [-3.52, -0.42, 14.62], [-1.18, -2.17, 14.56], [-4.71, -3.93, 14.67], [-4.74, -1.3, 16.07], [-10.59, -4.77, 16.19], [-3.55, -3.05, 16.16], [-1.27, -2.16, 17.34], [-3.54, -0.44, 17.48], [-2.23, -3.96, 17.78], [-7.06, -6.49, 6.97], [-8.04, -8.2, 7.26], [-6.07, -9.99, 7.25], [-8.22, -5.61, 8.6], [-5.9, -7.38, 8.6], [-9.41, -9.09, 8.6], [-9.41, -6.5, 10.11], [-5.91, -9.96, 10.12], [-8.21, -8.22, 10.12], [-5.84, -7.37, 11.64], [-8.27, -5.62, 11.64], [-7.06, -9.09, 11.66], [-7.07, -6.5, 13.15], [-8.27, -8.21, 13.17], [-5.84, -9.95, 13.14], [-8.22, -5.67, 14.72], [-5.89, -7.34, 14.69], [-9.46, -9.09, 14.69], [-9.46, -6.52, 16.36], [-5.92, -9.95, 16.09], [-8.26, -8.24, 16.18], [-5.98, -7.39, 17.59], [-8.06, -5.71, 17.74], [-7.1, -9.12, 17.71], [-11.77, -6.49, 6.97], [-12.74, -8.2, 7.26], [-10.77, -9.99, 7.25], [-3.51, -5.61, 8.6], [-10.6, -7.38, 8.6], [-4.71, -9.09, 8.6], [-4.7, -6.5, 10.11], [-10.61, -9.96, 10.12], [-12.91, -8.22, 10.12], [-10.55, -7.37, 11.64], [-3.57, -5.62, 11.64], [-11.76, -9.09, 11.66], [-11.75, -6.5, 13.16], [-12.97, -8.2, 13.15], [-10.55, -9.95, 13.14], [-3.49, -5.64, 14.73], [-10.63, -7.35, 14.76], [-4.67, -9.05, 14.69], [-4.67, -6.49, 16.25], [-10.64, -9.94, 16.26], [-12.92, -8.25, 16.27], [-10.7, -7.34, 17.89], [-3.44, -5.62, 17.76], [-11.69, -9.17, 17.9], [-5.97, -7.43, 36.2], [-8.04, -8.91, 36.23], [-13.3, -8.91, 36.23], [-1.25, -0.02, 36.15], [-9.14, -2.81, 35.76], [-2.79, -2.81, 35.76], [-9.01, -6.76, 35.31], [-12.32, -6.76, 35.31], [-7.68, -0.46, 34.7], [-4.25, -0.47, 34.7], [-5.96, -2.98, 34.65], [-3.81, -4.64, 34.3], [-8.12, -4.63, 34.31], [-5.96, -5.87, 33.71], [-10.67, -4.51, 33.71], [-1.26, -1.31, 33.55], [-4.53, -8.61, 33.52], [-7.39, -8.61, 33.52], [-10.67, -7.93, 33.19], [-3.67, -2.93, 32.46], [-8.26, -2.92, 32.46], [-8.53, -0.42, 32.18], [-3.39, -0.43, 32.17], [-3.31, -6.02, 32.03], [-8.61, -6.02, 32.02], [-5.96, -0.93, 31.95], [-5.97, -3.85, 30.88], [-5.96, -7.34, 30.87], [-12.38, -8.85, 30.81], [-8.96, -8.85, 30.81], [-5.96, -10.34, 30.74], [-10.66, -3.47, 30.72], [-10.67, -6.4, 29.77], [-3.85, -1.31, 29.55], [-8.08, -1.31, 29.55], [-8.09, -6.89, 29.45], [-3.84, -6.89, 29.45], [-3.58, -4.4, 29.18], [-8.35, -4.4, 29.18], [-10.67, -9.76, 28.47], [-7.35, -9.09, 28.07], [-4.57, -9.09, 28.08], [-5.96, -6.01, 28.06], [-5.96, -2.84, 27.9], [-1.26, -1.4, 27.64], [-3.41, -2.76, 27.23], [-8.52, -2.76, 27.23], [-10.67, -4.33, 27.11], [-9.07, -6.97, 26.94], [-12.27, -6.97, 26.94], [-4.3, -0.6, 26.29], [-7.63, -0.6, 26.29], [-7.56, -4.62, 25.65], [-4.37, -4.61, 25.65], [-5.96, -7.25, 25.47], [-13.22, -8.83, 25.36], [-8.11, -8.82, 25.36], [-5.96, -10.19, 24.94], [-10.67, -8.74, 24.69], [-10.65, -5.61, 24.44], [-9.22, -2.48, 24.55], [-2.63, -2.5, 24.57], [-5.97, -1.94, 24.26], [-3.77, -7.3, 23.25], [-8.25, -7.19, 23.43], [-8.46, -4.64, 23.16], [-3.37, -4.71, 23.15], [-12.53, -10.25, 22.84], [-8.76, -10.28, 23.12], [-5.92, -5.23, 22.81], [-6.38, -8.81, 21.97], [-1.1, -1.22, 21.95], [-7.49, -2.71, 21.74], [-4.31, -2.64, 21.88], [-10.61, -3.83, 21.96], [-10.61, -7.96, 21.71], [-5.82, -0.32, 19.6], [-2.93, -5.55, 20.55], [-8.69, -5.67, 20.61], [-3.3, -0.4, 20.69], [-8.36, -0.69, 20.33], [-12.89, -8.41, 19.62], [-8.41, -8.38, 19.4], [-5.78, -4.22, 19.41], [-3.14, -2.66, 19.29], [-8.82, -3.0, 19.11], [-5.87, -10.24, 19.17], [-5.84, -6.81, 20.27]], "relaxed_positions_A": [[-7.06, -1.3, 6.97], [-8.04, -3.0, 7.26], [-6.07, -4.8, 7.25], [-8.22, -0.42, 8.6], [-5.9, -2.18, 8.6], [-9.41, -3.9, 8.6], [-9.41, -1.3, 10.11], [-5.91, -4.77, 10.12], [-8.21, -3.03, 10.12], [-5.84, -2.17, 11.64], [-8.27, -0.42, 11.64], [-7.06, -3.9, 11.66], [-7.05, -1.3, 13.11], [-8.25, -3.02, 13.14], [-5.86, -4.79, 13.16], [-8.18, -0.38, 14.65], [-5.91, -2.18, 14.65], [-9.41, -3.93, 14.65], [-9.36, -1.27, 16.07], [-5.89, -4.76, 16.21], [-8.2, -3.03, 16.11], [-5.97, -2.14, 17.56], [-8.2, -0.41, 17.59], [-7.15, -3.85, 17.73], [-2.36, -1.3, 6.97], [-3.34, -3.0, 7.26], [-10.77, -4.8, 7.25], [-3.51, -0.42, 8.6], [-1.19, -2.18, 8.6], [-4.71, -3.9, 8.6], [-4.7, -1.3, 10.11], [-10.61, -4.77, 10.12], [-3.5, -3.03, 10.12], [-1.14, -2.17, 11.64], [-3.57, -0.42, 11.64], [-2.35, -3.9, 11.66], [-2.36, -1.29, 13.11], [-3.55, -3.02, 13.15], [-10.56, -4.79, 13.14], [-3.51, -0.42, 14.66], [-1.19, -2.18, 14.6], [-4.71, -3.91, 14.68], [-4.71, -1.3, 16.12], [-10.6, -4.78, 16.18], [-3.53, -3.03, 16.18], [-1.24, -2.17, 17.41], [-3.54, -0.42, 17.59], [-2.24, -3.97, 17.79], [-7.06, -6.49, 6.97], [-8.04, -8.2, 7.26], [-6.07, -9.99, 7.25], [-8.22, -5.61, 8.6], [-5.9, -7.38, 8.6], [-9.41, -9.09, 8.6], [-9.41, -6.5, 10.11], [-5.91, -9.96, 10.12], [-8.21, -8.22, 10.12], [-5.84, -7.37, 11.64], [-8.27, -5.62, 11.64], [-7.06, -9.09, 11.66], [-7.06, -6.49, 13.14], [-8.25, -8.21, 13.17], [-5.86, -9.96, 13.15], [-8.22, -5.66, 14.72], [-5.9, -7.35, 14.71], [-9.43, -9.09, 14.69], [-9.45, -6.5, 16.33], [-5.92, -9.96, 16.14], [-8.25, -8.23, 16.21], [-5.98, -7.35, 17.64], [-8.07, -5.68, 17.73], [-7.08, -9.1, 17.76], [-11.77, -6.49, 6.97], [-12.74, -8.2, 7.26], [-10.77, -9.99, 7.25], [-3.51, -5.61, 8.6], [-10.6, -7.38, 8.6], [-4.71, -9.09, 8.6], [-4.7, -6.5, 10.11], [-10.61, -9.96, 10.12], [-12.91, -8.22, 10.12], [-10.55, -7.37, 11.64], [-3.57, -5.62, 11.64], [-11.76, -9.09, 11.66], [-11.76, -6.49, 13.15], [-12.96, -8.2, 13.15], [-10.56, -9.96, 13.15], [-3.48, -5.62, 14.74], [-10.62, -7.36, 14.74], [-4.69, -9.06, 14.7], [-4.67, -6.49, 16.25], [-10.61, -9.94, 16.23], [-12.91, -8.23, 16.25], [-10.69, -7.36, 17.84], [-3.45, -5.62, 17.77], [-11.67, -9.16, 17.91], [-5.96, -7.46, 36.27], [-8.04, -8.95, 36.3], [-13.3, -8.94, 36.3], [-1.25, -0.05, 36.22], [-9.14, -2.84, 35.83], [-2.79, -2.84, 35.83], [-9.01, -6.79, 35.38], [-12.32, -6.79, 35.38], [-7.68, -0.5, 34.77], [-4.24, -0.5, 34.77], [-5.96, -3.02, 34.72], [-3.8, -4.67, 34.37], [-8.12, -4.66, 34.38], [-5.96, -5.9, 33.78], [-10.67, -4.54, 33.78], [-1.25, -1.34, 33.62], [-4.53, -8.64, 33.59], [-7.39, -8.64, 33.59], [-10.66, -7.96, 33.26], [-3.67, -2.96, 32.53], [-8.25, -2.96, 32.53], [-8.53, -0.46, 32.25], [-3.39, -0.46, 32.24], [-3.31, -6.05, 32.1], [-8.61, -6.05, 32.09], [-5.96, -0.96, 32.02], [-5.96, -3.88, 30.95], [-5.96, -7.38, 30.94], [-12.38, -8.88, 30.88], [-8.95, -8.88, 30.88], [-5.96, -10.37, 30.81], [-10.66, -3.5, 30.79], [-10.66, -6.44, 29.84], [-3.85, -1.34, 29.62], [-8.08, -1.34, 29.62], [-8.09, -6.92, 29.52], [-3.83, -6.92, 29.52], [-3.58, -4.43, 29.25], [-8.34, -4.43, 29.25], [-10.66, -9.79, 28.54], [-7.35, -9.12, 28.14], [-4.57, -9.12, 28.15], [-5.96, -6.05, 28.13], [-5.96, -2.88, 27.97], [-1.25, -1.43, 27.71], [-3.41, -2.79, 27.3], [-8.52, -2.79, 27.3], [-10.67, -4.36, 27.18], [-9.07, -7.0, 27.01], [-12.27, -7.0, 27.01], [-4.29, -0.64, 26.36], [-7.62, -0.63, 26.36], [-7.55, -4.65, 25.72], [-4.37, -4.65, 25.72], [-5.96, -7.28, 25.54], [-13.22, -8.86, 25.43], [-8.11, -8.86, 25.43], [-5.96, -10.22, 25.01], [-10.66, -8.77, 24.76], [-10.67, -5.67, 24.49], [-9.22, -2.52, 24.61], [-2.64, -2.55, 24.63], [-5.98, -1.99, 24.35], [-3.79, -7.34, 23.28], [-8.24, -7.2, 23.49], [-8.44, -4.68, 23.24], [-3.35, -4.75, 23.2], [-12.56, -10.3, 23.01], [-8.85, -10.35, 23.14], [-5.91, -5.23, 22.86], [-6.44, -8.84, 22.06], [-1.12, -1.23, 21.95], [-7.47, -2.76, 21.81], [-4.28, -2.71, 21.91], [-10.59, -3.86, 22.03], [-10.6, -7.94, 21.81], [-5.85, -0.35, 19.67], [-2.93, -5.59, 20.6], [-8.65, -5.68, 20.64], [-3.32, -0.39, 20.68], [-8.35, -0.68, 20.5], [-12.86, -8.42, 19.63], [-8.43, -8.37, 19.43], [-5.73, -4.26, 19.4], [-3.09, -2.69, 19.36], [-8.73, -2.93, 19.16], [-5.83, -10.21, 19.23], [-5.81, -6.83, 20.33]], "largest_force_eV_per_A": 0.018}, "notes_on_the_results": {"warnings": ["The joined cell has rearranged, moving an atom of Zr in Zr₉S₂ by 1.4 Å, and another search could end elsewhere."]}, "run_times": ["structure search with the learned potential PET-MAD and D3 (184 atoms): 371 s on 16 vCPUs (Intel Xeon).", "r²SCAN+rVV10 relaxation of a slab in our DFT code, 7 runs (88 to 184 atoms): 148 to 1,209 s each on 16 vCPUs (Intel Xeon).", "r²SCAN+rVV10 single point of a slab in our DFT code, 3 runs (184 atoms): 286 to 347 s each on 60 vCPUs (AMD EPYC).", "r²SCAN+rVV10 single point of a slab in our DFT code, 4 runs (88 to 96 atoms): 117 to 207 s each on 16 vCPUs (Intel Xeon)."]}